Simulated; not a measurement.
{"formula": "NiSb3(PO4)6", "space_group": "R3", "property": "surface energy and band edges", "of": {"face": "(1 0 -1 4)", "terminations": ["O, with SbO2 at 0.20 Å beneath it as cut", "O, with NiSbO2 at 0.21 Å beneath it as cut"]}, "method": {"name": "r²SCAN+U (U = 2.4 eV on Ni) on a slab", "program": "dft"}, "notes": ["The cut breaks 6.0 Sb–O (1.95 Å) and 2.0 Ni–O (1.95 Å) bonds per nm², for the two new faces together.", "The slab's two sides differ, so its energy and stress are their means, and any pair of numbers is in the order of the terminations.", "With a U, the d or f electrons at a face may have several states, and no other was sought.", "The slab is bare and stoichiometric. A learned potential (PET-OMat) chose its cut.", "The values leave out spin–orbit coupling.", "The remaining notes are on the crystal's structure and ground state.", "In our tests on oxides, the gap in r²SCAN with a U missed measured ones by 0.5 eV on average, and was about as often too wide as too narrow.", "r²SCAN+U can choose the wrong magnetic order, or give one to a crystal that really has none."], "caution": "Some of these results are doubtful; see the notes after them.", "values": {"mean_surface_energy_J_per_m2": null, "ionisation_energy_eV": null, "electron_affinity_eV": null}, "structure": {"cell": {"a": 8.273, "c": 22.217}, "sites": [["Ni", "3a", 0, 0, -0.0009], ["Sb", "3a", 0, 0, 0.2092], ["Sb", "3a", 0, 0, 0.4945], ["Sb", "3a", 0, 0, 0.7034], ["P", "9b", 0.0025, 0.7127, 0.6033], ["P", "9b", 0.004, 0.2848, 0.0994], ["O", "9b", 0.0001, 0.8028, 0.5426], ["O", "9b", 0.0334, 0.2027, 0.4418], ["O", "9b", 0.0835, 0.2213, 0.7537], ["O", "9b", 0.0855, 0.2201, 0.0515], ["O", "9b", 0.1429, 0.4612, 0.8279], ["O", "9b", 0.1647, 0.6969, 0.9301], ["O", "9b", 0.1968, 0.7565, 0.6176], ["O", "9b", 0.1976, 0.7532, 0.319]], "relaxed_in": "r²SCAN+U (U = 2.4 eV on Ni)", "starting_structure": "a calculated one from the Alexandria database", "slab": {"atoms": 170, "thickness_A": 21.9, "surface_cell": {"a": 8.27, "b": 12.09, "gamma": 90.0}}}, "ground_state": {"method": "r²SCAN+U", "program": "dft", "energy_above_hull_meV_per_atom": 13, "magnetic_order": "ferromagnetic", "kind_of_order_is_decided_in_this_method": false}, "notes_on_the_results": {"notes": ["As cut, the slab has an electric field inside, from a polar cut or from charge that passes between its sides, and it wasn't relaxed. Another termination of this face needn't have one. Such a field tilts a slab's levels, and makes its energy depend on its thickness. Its electrons may also have filled other orbitals than the crystal's, which can itself give a field. So its figures are unreliable, and none is given as a value.", "The remaining notes are on the crystal's structure and ground state.", "The magnetic order is undecided, since the lowest states are too close to rank with confidence. The spins lie 8.3 Å or more apart and hardly couple, so they would be paramagnetic at all but the lowest temperatures."], "on_the_method": {"known_error": "None applies, since it gives no value."}}, "run_times": {"this_property": ["The learned potential PET-OMat, first guess at the structure, which DFT may not use (34 atoms): 12 s on 4 vCPUs (Intel Xeon).", "The learned potential PET-OMat, screening and relaxations of candidate slabs, 6 runs: from 7 s (at most 96 atoms) to 17 min (at most 200 atoms, 12 faces) on 16 vCPUs, summing to 33 min.", "r²SCAN+U single point, 28 runs (spin-polarised): from 24 s (34 atoms, 36 k-points) to 66 min (102 atoms, 49 k-points, cell with vacuum) on 16 vCPUs (Intel Xeon), summing to 6.2 h.", "r²SCAN+U single point, 2 runs (170 atoms, 35 k-points, spin-polarised, cell with vacuum): 34 to 56 min each on 32 vCPUs (Intel Xeon).", "r²SCAN+U relaxation in a fixed cell, 15 runs (spin-polarised): from 81 s (34 atoms, 36 k-points, 6 steps) to 57 min (102 atoms, 25 k-points, cell with vacuum, 14 steps) on 16 vCPUs, summing to 3.0 h.", "r²SCAN+U single point with band energies, 2 runs (102 atoms, bands at 20 k-points, spin-polarised, cell with vacuum): 5.0 min (16 k-points) and 18 min (49 k-points) on 16 vCPUs (Intel Xeon).", "r²SCAN+U single point with band energies (34 atoms, 16 k-points, bands at 1 k-point, spin-polarised): 38 s on 4 vCPUs (Intel Xeon).", "HSE06 single point with band energies (34 atoms, 16 k-points, bands at 3 k-points, spin-polarised): 3.3 min on 16 vCPUs (Intel Xeon).", "HSE06 single point (68 atoms, 4 k-points, spin-polarised, cell with vacuum): 6.3 h on 16 vCPUs (Intel Xeon).", "HSE06 single point, unfinished (68 atoms, 9 k-points, spin-polarised, cell with vacuum): 10 h on 16 vCPUs (Intel Xeon).", "Together these used 474 vCPU-hours.", "These runs were for 6 cuts of its faces together."]}}